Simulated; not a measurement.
{"formula": "(NH4)2NaAlF6", "space_group": "Fm-3m", "property": "dielectric response", "method": {"name": "r²SCAN perturbation theory, at 0 K", "program": "dft", "known_error": "In our tests against measurements, in r²SCAN, electronic permittivities of main-group and closed-shell compounds were typically 4% too high (65 crystals), but no tested crystal was molecular or hydrogen-bonded."}, "notes": ["Harmonic stretches of bonds to H lie several per cent above the real ones.", "The indices and the reflectance, at normal incidence, hold well below the gap and above the vibrations, and the polarisability is by Clausius and Mossotti's relation.", "Tensors have x along a and y in the plane of a and b, and a Born tensor is that of the atom at its site's listed position, with a row for each direction of the field.", "The listed frequencies are harmonic, at Γ and transverse, with each degenerate set given once, and a negative one is imaginary. Stability away from Γ wasn't calculated.", "The remaining notes are on the crystal's structure and ground state.", "The gap in r²SCAN is typically 20 to 30% too narrow, by our tests."], "caution": "Some of these results are doubtful; see the notes after them.", "structure": {"cell": {"a": 8.364}, "sites": [["Na", "4a", 0, 0, 0], ["Al", "4b", 0.5, 0.5, 0.5], ["N", "8c", 0.25, 0.25, 0.25], ["H", "32f", 0.3204, 0.3204, 0.3204], ["F", "24e", 0.2832, 0, 0]], "relaxed_in": "r²SCAN", "starting_structure": "a measured one from the Crystallography Open Database"}, "values": {"static_permittivity": null, "electronic_permittivity": 2.02, "ionic_permittivity": null, "refractive_index": 1.42, "principal_refractive_indices": [1.421, 1.421, 1.421], "birefringence": 0.0, "reflectance_below_the_gap": 0.03, "electronic_polarisability_Å3_per_formula_unit": 8.87, "static_permittivity_tensor": null, "electronic_permittivity_tensor": [[2.02, 0, 0], [0, 2.02, 0], [0, 0, 2.02]], "born_charges_e": [{"site": "Na", "mean": 1.11}, {"site": "Al", "mean": 2.72}, {"site": "N", "mean": -0.55}, {"site": "H", "mean": 0.46, "tensor": [[0.46, 0.13, 0.13], [0.13, 0.46, 0.13], [0.13, 0.13, 0.46]]}, {"site": "F", "mean": -1.07, "tensor": [[-1.21, 0, 0], [0, -0.99, 0], [0, 0, -0.99]]}], "infrared_active_frequencies_cm-1": [171, 204, 377, 577, 1445, 3490], "permittivity_that_each_adds": null, "other_optical_frequencies_cm-1": [-318, -291, 116, 203, 236, 316, 381, 537, 1416, 1657, 1728, 3409, 3418, 3479], "highest_polar_longitudinal_frequency_cm-1": 3522}, "ground_state": {"method": "r²SCAN", "program": "dft", "energy_above_hull_meV_per_atom": 0, "magnetic_order": "none"}, "notes_on_the_results": {"notes": ["The static permittivity is too unsure to count as a result. A vibration at Γ is imaginary, at 318i cm⁻¹, so in r²SCAN the crystal would distort, unless zero-point motion or heat holds it. The ions' response holds only at a minimum. Moving the atoms along the vibration at 318i cm⁻¹ would lower the space group to I4/m, R-3 or C2/m, or further, depending on how its components are combined. As calculated, the static permittivity would be 6.45.", "The lowest optical vibration's kinetic energy is 96% H, and the highest one's 92% H.", "The structure's symmetry forbids piezoelectricity."]}, "run_times": {"this_property": ["r²SCAN DFPT Γ-point phonons, permittivity and Born charges with their ground state (18 atoms, 4×4×4 k-mesh, further k-points of its own for the field's response): 15 s on 16 vCPUs (AMD EPYC)."]}}